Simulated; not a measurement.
{"formula": "NH4BAsO4F", "space_group": "Cc", "property": "phonon spectrum", "method": {"name": "harmonic phonons by finite displacements in r²SCAN+rVV10", "program": "The DFT code for the forces and phonopy 4.13 for the dynamical matrices, with our own scripts for the force constants, their interpolation and the sums", "known_error": "In our tests of r²SCAN on insulators without moments, the highest optical frequency at Γ, without any longitudinal shift, was typically 1.3% from the measured one (91 crystals) and the entropy at 298 K 1.2% (62), with nine in ten within about 6 and 4%, but one soft polar mode was 30% too low. Those tests had phonopy's usual interpolation, and not this one, which hasn't been tested against measurement. It's least sure for the softest sound waves, which it can make too stiff or too soft, and so for the displacements, above all in layers, chains or molecules."}, "notes": ["The force constants are from frozen waves at 6 distinct wavevectors, on a superlattice that is at least 8 Å across.", "The LO–TO splitting is from Born charges and ε∞ found by perturbation theory with r²SCAN.", "The sums over the modes are given whether or not the crystal survives to each temperature, and leave out anharmonicity and thermal expansion.", "An instability between the calculated wavevectors could be missed, as could a weak one to a uniform strain.", "The Debye temperature is that of a Debye spectrum with the same mean frequency, and can lie far from the usual one, which rests on the sound waves.", "Wavevectors q are in the reciprocal axes of the conventional cell. After ≡ comes the shortest equivalent one.", "The remaining notes are on the crystal's structure and ground state.", "The gap in r²SCAN+rVV10 is typically 20 to 30% too narrow, by our tests."], "caution": "Some of these results are doubtful; see the notes after them.", "values": {"has_imaginary_modes": false, "highest_frequency_cm-1": 3497, "optical_frequencies_at_gamma_cm-1": [53, 53, 81, 126, 128, 144, 145, 161, 169, 187, 190, 236, 248, 258, 259, 268, 273, 292, 299, 347, 356, 387, 388, 399, 400, 406, 408, 425, 427, 453, 454, 502, 506, 574, 574, 589, 590, 806, 806, 829, 830, 893, 900, 904, 922, 928, 928, 953, 962, 1058, 1118, 1441, 1442, 1472, 1473, 1527, 1540, 1729, 1730, 1744, 1744, 3181, 3182, 3192, 3208, 3305, 3307, 3482, 3497], "frequencies_at_zone_boundary_cm-1": {"q = (0, 0, 1/2)": [36, 36, 37, 37, 55, 55, 129, 129, 142, 142, 169, 169, 187, 187, 252, 252, 262, 262, 277, 277, 297, 297, 354, 354, 388, 388, 400, 400, 407, 407, 426, 426, 453, 453, 505, 505, 574, 574, 590, 590, 806, 806, 830, 830, 900, 900, 922, 922, 928, 928, 961, 961, 1118, 1118, 1442, 1442, 1473, 1473, 1540, 1540, 1729, 1729, 1744, 1744, 3181, 3181, 3208, 3208, 3307, 3307, 3497, 3497], "q = (1/2, 1/2, 0)": [63, 78, 88, 93, 119, 127, 162, 168, 175, 186, 197, 206, 221, 223, 230, 242, 260, 265, 267, 284, 302, 311, 334, 336, 368, 371, 388, 393, 409, 413, 427, 430, 468, 470, 492, 501, 568, 575, 610, 615, 793, 800, 815, 827, 888, 890, 912, 916, 969, 972, 1030, 1034, 1062, 1070, 1445, 1463, 1472, 1490, 1508, 1512, 1720, 1730, 1737, 1749, 3175, 3182, 3196, 3221, 3316, 3330, 3479, 3480], "q = (1/2, 1/2, 1/2)": [69, 73, 87, 91, 121, 127, 166, 168, 176, 181, 196, 208, 219, 223, 230, 243, 260, 265, 267, 284, 303, 310, 334, 336, 367, 373, 386, 394, 408, 414, 426, 430, 468, 470, 492, 501, 568, 575, 610, 615, 793, 800, 815, 827, 888, 890, 912, 916, 969, 972, 1031, 1033, 1062, 1070, 1445, 1463, 1472, 1490, 1508, 1511, 1720, 1730, 1737, 1749, 3175, 3181, 3196, 3221, 3316, 3330, 3479, 3480], "q = (1, 0, 0) ≡ (0, 1, 0)": [83, 85, 90, 95, 115, 119, 137, 148, 169, 184, 196, 210, 212, 221, 235, 246, 257, 258, 284, 284, 318, 318, 342, 344, 377, 379, 403, 403, 422, 423, 429, 431, 468, 471, 496, 496, 528, 529, 607, 607, 794, 794, 834, 835, 886, 890, 951, 951, 966, 966, 1036, 1039, 1054, 1060, 1440, 1440, 1492, 1496, 1511, 1514, 1720, 1721, 1749, 1751, 3176, 3177, 3219, 3221, 3316, 3317, 3480, 3481], "q = (1, 0, 1/2) ≡ (0, 1, 1/2)": [83, 83, 92, 92, 118, 118, 142, 142, 177, 177, 200, 200, 217, 217, 242, 242, 258, 258, 284, 284, 318, 318, 342, 342, 378, 378, 403, 403, 423, 423, 430, 430, 469, 469, 496, 496, 528, 528, 607, 607, 794, 794, 835, 835, 888, 888, 951, 951, 966, 966, 1038, 1038, 1057, 1057, 1440, 1440, 1494, 1494, 1513, 1513, 1720, 1720, 1750, 1750, 3176, 3176, 3220, 3220, 3317, 3317, 3480, 3480]}, "dispersion_cm-1": {"(ζ, 0, 0)": {"ζ = 0": [0, 0, 0, 53, 53, 81, 126, 130, 144, 145, 161, 169, 187, 204, 236, 248, 259, 259, 273, 276, 299, 310, 354, 356, 387, 388, 400, 400, 406, 408, 425, 447, 453, 455, 506, 509, 574, 576, 590, 594, 806, 810, 830, 832, 894, 900, 904, 922, 928, 949, 962, 1046, 1072, 1118, 1442, 1449, 1473, 1473, 1529, 1540, 1729, 1730, 1744, 1744, 3182, 3185, 3205, 3208, 3307, 3317, 3482, 3497], "ζ = 1/2*": [75, 79, 104, 114, 120, 124, 177, 180, 182, 183, 195, 200, 217, 218, 227, 234, 258, 262, 273, 278, 308, 308, 319, 325, 374, 376, 390, 391, 404, 406, 427, 428, 470, 470, 510, 510, 563, 565, 614, 614, 785, 785, 825, 825, 888, 890, 936, 937, 968, 968, 1031, 1035, 1052, 1057, 1455, 1457, 1478, 1479, 1510, 1511, 1729, 1729, 1739, 1741, 3178, 3178, 3208, 3209, 3323, 3324, 3479, 3480], "ζ = 1": [83, 85, 90, 95, 115, 119, 137, 148, 169, 184, 196, 210, 212, 221, 235, 246, 257, 258, 284, 284, 318, 318, 342, 344, 377, 379, 403, 403, 422, 423, 429, 431, 468, 471, 496, 496, 528, 529, 607, 607, 794, 794, 834, 835, 886, 890, 951, 951, 966, 966, 1036, 1039, 1054, 1060, 1440, 1440, 1492, 1496, 1511, 1514, 1720, 1721, 1749, 1751, 3176, 3177, 3219, 3221, 3316, 3317, 3480, 3481]}, "(0, ζ, 0)": {"ζ = 0": [0, 0, 0, 53, 53, 81, 126, 128, 145, 145, 161, 170, 190, 192, 236, 250, 258, 260, 268, 280, 292, 301, 347, 366, 387, 399, 400, 406, 407, 408, 427, 444, 454, 466, 502, 508, 574, 575, 589, 591, 806, 809, 829, 831, 893, 904, 921, 928, 928, 953, 962, 1035, 1058, 1118, 1441, 1443, 1472, 1480, 1527, 1540, 1729, 1730, 1744, 1744, 3181, 3192, 3202, 3217, 3305, 3312, 3482, 3497], "ζ = 1/2*": [56, 72, 74, 84, 107, 112, 132, 147, 155, 175, 184, 187, 200, 204, 224, 242, 246, 254, 270, 276, 294, 306, 344, 361, 378, 388, 410, 417, 419, 421, 433, 441, 458, 463, 498, 499, 552, 552, 595, 600, 799, 801, 831, 833, 892, 893, 938, 939, 959, 961, 1006, 1038, 1057, 1075, 1441, 1442, 1482, 1487, 1520, 1526, 1724, 1725, 1746, 1748, 3183, 3184, 3211, 3218, 3311, 3314, 3481, 3487], "ζ = 1": [83, 85, 90, 95, 115, 119, 137, 148, 169, 184, 196, 210, 212, 221, 235, 246, 257, 258, 284, 284, 318, 318, 342, 344, 377, 379, 403, 403, 422, 423, 429, 431, 468, 471, 496, 496, 528, 529, 607, 607, 794, 794, 834, 835, 886, 890, 951, 951, 966, 966, 1036, 1039, 1054, 1060, 1440, 1440, 1492, 1496, 1511, 1514, 1720, 1721, 1749, 1751, 3176, 3177, 3219, 3221, 3316, 3317, 3480, 3481]}, "(0, 0, ζ)": {"ζ = 0": [0, 0, 0, 53, 53, 81, 126, 128, 144, 145, 161, 169, 187, 191, 248, 256, 259, 262, 273, 282, 296, 299, 353, 356, 387, 388, 400, 400, 406, 408, 425, 428, 453, 454, 505, 506, 574, 574, 589, 590, 806, 807, 830, 830, 900, 901, 922, 922, 928, 928, 961, 962, 1118, 1118, 1442, 1442, 1473, 1473, 1540, 1540, 1729, 1730, 1744, 1744, 3181, 3182, 3208, 3209, 3307, 3307, 3497, 3497], "ζ = 1/4*": [19, 19, 29, 49, 49, 74, 127, 128, 143, 143, 164, 170, 186, 190, 249, 255, 260, 262, 274, 280, 296, 298, 353, 355, 387, 388, 400, 400, 406, 407, 425, 427, 453, 453, 505, 506, 574, 574, 589, 590, 806, 807, 830, 830, 900, 901, 922, 922, 928, 928, 961, 962, 1118, 1118, 1442, 1442, 1473, 1473, 1540, 1540, 1729, 1730, 1744, 1744, 3181, 3182, 3208, 3208, 3307, 3307, 3497, 3497], "ζ = 1/2": [36, 36, 37, 37, 55, 55, 129, 129, 142, 142, 169, 169, 187, 187, 252, 252, 262, 262, 277, 277, 297, 297, 354, 354, 388, 388, 400, 400, 407, 407, 426, 426, 453, 453, 505, 505, 574, 574, 590, 590, 806, 806, 830, 830, 900, 900, 922, 922, 928, 928, 961, 961, 1118, 1118, 1442, 1442, 1473, 1473, 1540, 1540, 1729, 1729, 1744, 1744, 3181, 3181, 3208, 3208, 3307, 3307, 3497, 3497]}}, "density_of_states": {"bin_width_cm-1": 200, "percent_of_modes": [17, 21, 15, 4, 12, 5, 0, 8, 6, 0, 0, 0, 0, 0, 0, 3, 5, 3]}, "mean_frequency_cm-1": 938, "mean_frequency_by_element_cm-1": {"N": 640, "H": 1753, "B": 851, "As": 331, "O": 517, "F": 354}, "debye_temperature_of_the_mean_frequency_K": 1800, "widest_gap_cm-1": 1424, "branch_groups": [{"branches": 34, "range_cm-1": [0, 474], "kinetic_energy_percent": {"O": 36, "H": 21, "N": 14, "As": 14, "F": 13}}, {"branches": 2, "range_cm-1": [492, 514], "kinetic_energy_percent": {"O": 69, "As": 11, "F": 10}}, {"branches": 2, "range_cm-1": [528, 576], "kinetic_energy_percent": {"O": 75, "F": 15}}, {"branches": 2, "range_cm-1": [589, 616], "kinetic_energy_percent": {"O": 63, "F": 24}}, {"branches": 4, "range_cm-1": [778, 835], "kinetic_energy_percent": {"O": 73, "B": 16}}, {"branches": 10, "range_cm-1": [886, 1118], "kinetic_energy_percent": {"O": 48, "B": 41}}, {"branches": 4, "range_cm-1": [1440, 1496], "kinetic_energy_percent": {"H": 87, "N": 12}}, {"branches": 2, "range_cm-1": [1508, 1541], "kinetic_energy_percent": {"H": 87, "N": 12}}, {"branches": 4, "range_cm-1": [1720, 1751], "kinetic_energy_percent": {"H": 100}}, {"branches": 4, "range_cm-1": [3175, 3224], "kinetic_energy_percent": {"H": 94}}, {"branches": 2, "range_cm-1": [3305, 3330], "kinetic_energy_percent": {"H": 93}}, {"branches": 2, "range_cm-1": [3479, 3497], "kinetic_energy_percent": {"H": 93}}], "zero_point_energy_meV_per_atom": 174.5, "vibrational_free_energy_meV_per_atom": {"50 K": 174, "100 K": 173, "200 K": 168, "298 K": 157, "600 K": 101, "1000 K": -15}, "vibrational_entropy_J_per_K_mol_atoms": {"50 K": 0.8, "100 K": 3.0, "200 K": 7.9, "298 K": 12.3, "600 K": 22.9, "1000 K": 32.7}, "isochoric_heat_capacity_J_per_K_mol_atoms": {"50 K": 1.7, "100 K": 4.8, "200 K": 9.5, "298 K": 12.5, "600 K": 17.6, "1000 K": 20.6}, "isochoric_specific_heat_at_298_K_J_per_g_K": 0.806, "mean_on_site_force_constant_N_per_m": {"N": 1048, "H": 262, "B": 512, "As": 813, "O": 337, "F": 216}, "rms_displacement_along_one_axis_at_298_K_Å": {"N": 0.12, "H": 0.186, "B": 0.09, "As": 0.082, "O": 0.104, "F": 0.124}, "rms_displacement_along_one_axis_at_0_K_Å": {"N": 0.072, "H": 0.145, "B": 0.054, "As": 0.037, "O": 0.059, "F": 0.066}, "rms_displacement_by_axis_at_298_K_Å": {"N": {"a": 0.126, "b": 0.121, "c": 0.113}, "H": {"a": 0.193, "b": 0.182, "c": 0.182}, "B": {"a": 0.086, "b": 0.082, "c": 0.101}, "As": {"a": 0.077, "b": 0.074, "c": 0.094}, "O": {"a": 0.1, "b": 0.095, "c": 0.116}, "F": {"a": 0.129, "b": 0.131, "c": 0.112}}}, "structure": {"cell": {"a": 4.404, "b": 8.079, "c": 12.468, "beta": 90.15}, "sites": [["N", "4a", 0, 0.1487, 0], ["H", "4a", 0.0365, 0.1545, 0.0807], ["H", "4a", 0.1773, 0.0856, -0.0357], ["H", "4a", 0.302, 0.4137, 0.4836], ["H", "4a", 0.487, 0.2334, 0.468], ["B", "4a", 0.1101, 0.16, 0.6948], ["As", "4a", 0.103, 0.4826, 0.7777], ["O", "4a", 0.2764, 0.3104, 0.7271], ["O", "4a", 0.3341, 0.0264, 0.6831], ["O", "4a", 0.3821, 0.3714, 0.2774], ["O", "4a", 0.4837, 0.0305, 0.4025], ["F", "4a", 0.4752, 0.3223, 0.0936]], "relaxed_in": "r²SCAN+rVV10", "starting_structure": "a measured one from the Crystallography Open Database"}, "ground_state": {"method": "r²SCAN+rVV10", "program": "dft", "energy_above_hull_meV_per_atom": 20, "magnetic_order": "none"}, "notes_on_the_results": {"notes": ["For the interpolation, each force constant, apart from the dipoles' part, which is summed by Ewald's method, is shared among its pair's periodic images, with weights that fall as the seventh power of their distance, and the shares are then adjusted to meet Born and Huang's conditions of rotational invariance and zero stress. That leaves the modes at the superlattice's own wavevectors as they were calculated.", "The optical frequencies at Γ are without the shift of the longitudinal modes, which takes none above the highest.", "The zone's boundary is listed only where a wave doubles the cell. The softest mode there has 43% of its kinetic energy on As and 36% on O.", "The displacements are rough, since they rest on long waves that slide layers, chains or molecules past one another.", "The dispersion's lines are in the reciprocal axes of the conventional cell, and run from Γ up to the wave that doubles the primitive cell. A point with * is interpolated, which is least sure for the lowest branches, and can make a real mode imaginary, or an imaginary one real. At ζ = 0 the longitudinal modes have their shift for that direction. On a superlattice under 10 Å across, a low mode with * can be off by half or more, as one was in our test of HfVGe."]}, "run_times": {"this_property": ["r²SCAN+rVV10 single point, 325 runs: from 5 s (24 atoms, 64 k-points) to 29 s (48 atoms, 32 k-points) on 16 vCPUs (AMD EPYC), summing to 63 min.", "r²SCAN DFPT permittivity and Born charges with their ground state (24 atoms, 50 k-points, further k-points of its own for the field's response): 15 s on 16 vCPUs (AMD EPYC).", "phonopy, phonon spectrum and thermal properties from given force constants (24 atoms): 14 s on 4 vCPUs (AMD EPYC).", "phonopy, phonon spectrum and thermal properties from given force constants (24 atoms): 2.4 min on 1 vCPU (Intel Xeon).", "phonopy, phonon density of states from given force constants (24 atoms): 57 s on 1 vCPU (Intel Xeon).", "phonopy, phonon dispersion from given force constants (24 atoms): 1 s on 1 vCPU (Intel Xeon).", "Together these used 17 vCPU-hours."]}}